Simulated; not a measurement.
{"formula": "Y4MgAgAl2", "space_group": "R-3m", "property": "optical response and colour of a metal", "method": {"name": "r²SCAN", "program": "dft", "known_error": "In our tests on 21 metals, its reflectance near 633 nm missed the measured one by 4 percentage points in the median, but by 19 to 28 in copper, TiN and AuAl₂, and in an earlier test by 38 in VN."}, "notes": ["The spectrum is that of independent particles, without local fields or spin–orbit coupling. The free electrons' damping isn't calculated, but taken as 0.1 eV. The transitions between bands are smeared by 0.1 eV, and their lifetimes, which would smooth peaks and dips, are left out.", "A reflectance is a flat surface's at normal incidence, and the colour is that of its mirror reflection in daylight. They and ε are means over polarisations. The film is free-standing and has that mean ε, and the sunlight is AM1.5G. The sphere is far smaller than the wavelength, and a value for a range is a mean over photon energy.", "The lowest plasmon is taken as the first energy at which ε₁ rises through zero with an ε₂ under 2, or under 5 if that zero is sharp. The strongest peak of energy loss can lie far higher. Over 8 eV ε₁ often grazes zero, so the plasmon can be many eV wide, and another zero could have counted. Its energy hasn't been tested against measurement."], "values": {"unscreened_plasma_energy_of_free_electrons_eV": 2.62, "polarisation_of_plasmon_and_onset": "none, as they are those of the mean ε", "lowest_plasmon_eV": 12.47, "interband_onset_eV": null, "reflectance_percent": {"450 nm": 52, "550 nm": 51, "633 nm": 55, "650 nm": 55}, "permittivity_at_633_nm": {"ε1": -0.69, "ε2": 21}, "interband_ε2": {"0.5 eV": 23, "0.75 eV": 30, "1 eV": 22, "1.25 eV": 27, "1.5 eV": 28, "2 eV": 20, "3 eV": 13, "5 eV": 4.5}, "plasmonic_quality_−ε1/ε2_at_633_nm": 0.03, "colour_CIELAB": {"L*": 78, "a*": 3, "b*": 0, "C*": 3}, "sunlight_absorbed_by_an_opaque_piece_percent": 46, "daylight_through_a_10_nm_film_percent": 25, "width_of_hyperbolic_range_eV": 0.0, "absorption_of_a_small_sphere_in_water_um2_per_um3": {"400 to 700 nm": 17, "700 to 1350 nm": 4.6}, "mean_interband_ε2_from_800_to_2500_nm": 27}, "structure": {"cell": {"a": 5.174, "c": 25.41}, "sites": [["Y", "6c", 0, 0, 0.1287], ["Y", "6c", 0, 0, 0.3791], ["Mg", "3a", 0, 0, 0], ["Ag", "3b", 0, 0, 0.5], ["Al", "6c", 0, 0, 0.2544]], "relaxed_in": "r²SCAN", "starting_structure": "a calculated one from the Alexandria database"}, "ground_state": {"method": "r²SCAN", "program": "dft", "energy_above_hull_meV_per_atom": 3, "magnetic_order": "none"}, "notes_on_the_results": {"notes": ["The free electrons' plasma energy is 2.62 eV (2.6 across c and 2.7 along c). The mean ε₁ first rises through zero at 0.46 eV, but with an ε₂ of 28 that is too damped to count as a plasmon. The lowest zero that is sharp, or has little loss, is the plasmon at 12.47 eV.", "Up to 8 eV, the mean ε₂ of the transitions between bands has local peaks of 32 at 0.7 eV, 29 at 1.4 eV and 6.1 at 5.8 eV. It is already over 1 at 0.3 eV, the lowest energy that is looked at, so no onset is given. A clear window, in which it stays under 1 just above the plasmon, is looked for only where the plasmon lies under 5 eV.", "Between 0.5 and 5 eV, a small sphere of it in water absorbs with its most prominent peak at 4.88 eV, where its cross-section for each volume is 101 μm² per μm³ and ε is −2.0 + 4.4i. The sphere's plasmon needs ε₁ near −3.5 and a small ε₂.", "From 5.46 eV to 5.73 eV, ε₁ is negative for one polarisation and positive for another, and that is the widest of several such stretches. But to count as hyperbolic it has to be larger in size than ε₂ in both, and no such range is 0.05 eV wide. Within that stretch it comes nearest at 5.68 eV, where ε is −0.45 + 6.0i across c and 0.44 + 6.3i along c."]}, "run_times": {"this_property": ["r²SCAN single point with independent-particle optics (8 atoms, 338 k-points, 75 empty bands, k·p interpolation between the k-points): 24 min on 4 vCPUs (AMD EPYC)."]}}